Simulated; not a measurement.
{"formula": "Ca3Cu3Ge", "space_group": "C2/m", "property": "electric field gradients and quadrupole couplings", "method": {"name": "r²SCAN", "program": "dft", "known_error": "In our tests on 74 crystals, 83 quadrupole couplings of various elements lay typically 10% from the measured ones, and within 25% four times in five, though small ones can be far off."}, "notes": ["The gradients are for atoms at rest. Vzz is the tensor's principal value of largest size. A coupling is the size of eQVzz/h, for the isotope's tabulated quadrupole moment Q (Stone, IAEA, INDC(NDS)-0833, 2021). A site's number counts its element's sites in the structure's order."], "caution": "Some of these results are doubtful; see the notes after them.", "values": {"sites": {"Ca1": {"Vzz_1e21_V_per_m2": 1.54, "asymmetry": 0.37, "isotope": "43Ca", "quadrupole_coupling_size_MHz": 1.51, "highest_NQR_line_MHz": 0.32}, "Ca2": {"Vzz_1e21_V_per_m2": -1.16, "asymmetry": 0.27, "isotope": "43Ca", "quadrupole_coupling_size_MHz": 1.14, "highest_NQR_line_MHz": 0.243}, "Ca3": {"Vzz_1e21_V_per_m2": 0.93, "asymmetry": 0.52, "isotope": "43Ca", "quadrupole_coupling_size_MHz": 0.922, "highest_NQR_line_MHz": 0.192}, "Cu1": {"Vzz_1e21_V_per_m2": -2.84, "asymmetry": 0.89, "Vzz_axis": "along b", "isotope": "63Cu", "quadrupole_coupling_size_MHz": 15.1, "highest_NQR_line_MHz": 8.48}, "Cu2": {"Vzz_1e21_V_per_m2": -3.1, "asymmetry": 0.99, "isotope": "63Cu", "quadrupole_coupling_size_MHz": 16.5, "highest_NQR_line_MHz": 9.51}, "Cu3": {"Vzz_1e21_V_per_m2": -4.81, "asymmetry": 0.46, "Vzz_axis": "towards a neighbouring Ge", "isotope": "63Cu", "quadrupole_coupling_size_MHz": 25.6, "highest_NQR_line_MHz": 13.2}, "Ge": {"Vzz_1e21_V_per_m2": 5.85, "asymmetry": 0.48, "isotope": "73Ge", "quadrupole_coupling_size_MHz": 27.7, "highest_NQR_line_MHz": 4.53}}}, "structure": {"cell": {"a": 10.49, "b": 4.28, "c": 14.493, "beta": 110.24}, "sites": [["Ca", "4i", 0.0408, 0, 0.3905], ["Ca", "4i", 0.106, 0, 0.9222], ["Ca", "4i", 0.2574, 0, 0.2339], ["Cu", "4i", 0.3578, 0, 0.46], ["Cu", "4i", 0.4074, 0, 0.9219], ["Cu", "4i", 0.4414, 0, 0.7657], ["Ge", "4i", 0.2496, 0, 0.6082]], "relaxed_in": "r²SCAN", "starting_structure": "a calculated one from the Alexandria database"}, "ground_state": {"method": "r²SCAN", "program": "dft", "energy_above_hull_meV_per_atom": 121, "magnetic_order": "none"}, "notes_on_the_results": {"notes": ["By Löwdin's projections, Cu1's d orbitals hold 9.73 electrons, and dxy + dx²−y² − (dxz + dyz)/2 − dz² is +0.04, with z along the axis of Vzz; Cu2's d orbitals hold 9.79 electrons, and dxy + dx²−y² − (dxz + dyz)/2 − dz² is +0.01, with z along the axis of Vzz; Cu3's d orbitals hold 9.76 electrons, and dxy + dx²−y² − (dxz + dyz)/2 − dz² is +0.04, with z along the axis of Vzz. These counts move charge from anions to cations, so they compare only between sites with like neighbours, and to about 0.03 electron. A positive imbalance makes Vzz more positive, but uneven p orbitals, which aren't counted, often outweigh it.", "At Ca1, Ca2, Ca3 and Ge, a coarser mesh of k-points may change the gradient by up to a quarter, or by 0.04 × 10²¹ V/m² where it is small.", "Where the asymmetry is near 1, Vzz's sign and axis say little."]}, "run_times": {"this_property": ["r²SCAN single point with electric field gradients, 2 runs (14 atoms): 32 s (288 k-points) and 75 s (735 k-points) on 16 vCPUs (Intel Xeon).", "r²SCAN single point (14 atoms, 288 k-points): 23 s on 16 vCPUs (Intel Xeon).", "Together these used 35 vCPU-minutes."]}}